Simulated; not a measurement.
{"formula": "CdSe0.5Te0.5", "space_group": "P6_3mc", "property": "random alloy", "of": {"alloy": "CdSe1-xTex", "x": 0.5}, "method": {"name": "r²SCAN+rVV10 on a special quasirandom cell of 80 atoms, at 0 K and without the entropy of mixing; the gap is HSE06's without spin–orbit coupling, self-consistent on one k-point, plus what a dense mesh adds in the end members, and with degenerate band edges averaged", "program": "The DFT code, and icet 4.0 for the arrangement", "known_error": "In our tests on 14 alloys of tetrahedral semiconductors, the gap (with spin–orbit coupling, where that was calculated) was on average 0.2 eV narrower than the measured one (mostly at low temperature); outside the nitrides the bowing was on average 0.1 eV off, and usually too small; and six alloys' interaction parameters lay on average 0.03 eV from those fitted to phase diagrams, usually above."}, "notes": ["The distances are means over each shared site's 4 nearest atoms.", "The formation energy is relative to hcp Cd, trigonal Te and trigonal Se."], "caution": "Some of these results are doubtful; see the notes after them.", "structure": {"cell": {"a": 4.455, "c": 7.301}, "sites": [["Cd", "2b", "1/3", "2/3", 0], [{"Se": 0.5, "Te": 0.5}, "2b", "1/3", "2/3", 0.3746]], "relaxed_in": "r²SCAN+rVV10", "starting_structure": "one between the relaxed CdSe and CdTe, both begun in the structure of CdSe, which is a measured one from the Crystallography Open Database"}, "values": {"band_gap_eV": 1.43, "band_gap_with_spin_orbit_eV": 1.23, "gap_type": "direct", "valence_top_at": "Γ", "conduction_bottom_at": "Γ", "bowing_at_this_x_eV": 0.69, "bowing_with_spin_orbit_eV": 0.75, "end_members_gaps_in_this_structure_eV": {"CdSe": 1.58, "CdTe": 1.61}, "mixing_energy_meV_per_atom": 11.2, "interaction_parameter_eV_per_shared_site": 0.089, "formation_energy_eV_per_atom": -0.609, "density_g_per_cm3": 5.71, "volume_Å3_per_atom": 31.37, "volume_above_vegards_law_percent": -0.2, "mean_nearest_neighbour_distances_Å": {"Cd–Se": 2.66, "Cd–Te": 2.81}}, "ground_state": {"method": "r²SCAN+rVV10", "program": "dft", "energy_above_hull_meV_per_atom": 13}, "notes_on_the_results": {"notes": ["The gap with spin–orbit coupling is HSE06's, less the 0.20 eV that the coupling takes from r²SCAN+rVV10's gap in this cell.", "The structure is the supercell's average, in CdSe's symmetry, and the atoms lie up to 0.25 Å from its sites. A learned potential took the relaxation's first steps, and DFT finished it.", "Another structure of this formula, one from the Materials Project in space group P-4m2, lies 2 meV per atom above the crystal, which counts as a tie, and has nearly the same volume."]}, "run_times": {"this_property": ["r²SCAN+rVV10 single point, 6 runs (4 atoms): from 5 s (320 k-points) to 16 s (108 k-points, spin-polarised) on 4 vCPUs, summing to 57 s.", "r²SCAN+rVV10 relaxation, 2 runs (4 atoms): 16 s (108 k-points, 4 steps) and 21 s (75 k-points, 7 steps) on 4 vCPUs.", "r²SCAN+rVV10 relaxation (80 atoms, 2×2×2 k-mesh, 4 steps): 37 min on 16 vCPUs (AMD EPYC).", "r²SCAN+rVV10 single point with band energies, 6 runs (4 atoms): from 3 s (75 k-points, bands at 3 k-points) to 8 s (108 k-points, bands at 64 k-points) on 4 vCPUs, summing to 35 s.", "r²SCAN+rVV10 single point with band energies (80 atoms, 1 k-point, bands at 1 k-point): 2.2 min on 16 vCPUs (Intel Xeon).", "The learned potential PET-MAD, first guess at the structure, which DFT may not use (4 atoms): 13 s on 4 vCPUs (Intel Xeon).", "The learned potential PET-MAD, relaxations of the shaken end members, with the choice of their supercell (80 atoms): 26 s on 4 vCPUs (Intel Xeon).", "HSE06 single point with band energies, 4 runs (4 atoms, bands at 1 k-point): from 17 s to 44 s (both of those: 20 k-points) on 16 vCPUs, summing to 1.9 min.", "icet and the learned potential PET-MAD, search for a special quasirandom structure, and its relaxation to start DFT from (80 atoms): 48 s on 4 vCPUs (AMD EPYC).", "r²SCAN+rVV10+SOC single point with band energies, 2 runs (4 atoms, 20 k-points, bands at 1 k-point): 15 to 19 s each on 4 vCPUs (AMD EPYC).", "r²SCAN+rVV10+SOC single point with band energies (80 atoms, 1 k-point, bands at 1 k-point): 32 min on 32 vCPUs (AMD EPYC).", "HSE06 single point with unfolded bands (80 atoms, 1 k-point, bands at 1 k-point): 11 min on 32 vCPUs (AMD EPYC).", "Together these used 34 vCPU-hours.", "Its runs, timed or not, include those on its pure end members."]}}